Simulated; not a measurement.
{"formula": "Ba8Pd3Cu", "space_group": "R-3m", "property": "one free layer's structure and bands, and the energy to peel it off the crystal", "method": {"name": "r²SCAN+rVV10", "program": "dft", "known_error": "Layers with moments or a Hubbard U are all but untested against measurement, and in our tests of r²SCAN+rVV10 on others its exfoliation energies lay within the wide scatter of measurements for three crystals and 35% under the one measurement for a fourth, and of gapless layers only graphene has been compared, whose work function it put 0.3 eV too low."}, "notes": ["The layer's values leave out spin–orbit coupling.", "The free layer keeps the order of spins that it has within the crystal, and no other was tried.", "r²SCAN can give a metal moments that the real one lacks, so the layer's may be false, and so may the bands that it has with them.", "The layer was relaxed with about 14 Å of vacuum between its images, keeping its symmetry, and wasn't tested for distortions or unstable vibrations. Its cell is converged to about 0.3% by its stress, with any steps made between relaxations in fixed cells.", "The space group and the ground state are the bulk crystal's, as are the sizes of the errors in the later notes, though their warnings about the method hold for the layer too.", "The remaining notes are on the crystal's structure and ground state.", "r²SCAN+rVV10 can give a metal moments that are too large, or that the real one lacks, and can choose the wrong order."], "caution": "Some of these results are doubtful; see the notes after them.", "values": {"exfoliation_energy_meV_per_Å2": 32.9, "exfoliation_energy_meV_per_atom": 202, "layer_band_gap_eV": 0.0, "layer_states_at_fermi_level_per_eV_per_atom": 0.78, "layer_work_function_eV": 2.53, "layer_magnetic_order": "ferromagnetic", "layer_net_moment_μB_per_formula_unit": 1.3, "layer_thickness_between_outermost_nuclei_Å": 3.35, "layer_strain_when_freed_percent": 0.2, "layer_spacing_in_the_crystal_Å": 7.26, "shortest_contact_between_layers_Å": 4.63}, "structure": {"free_layer": {"layer_group_in_its_standard_setting": "p-3m1", "cell": {"a": 9.235, "b": 9.235, "gamma": 120.0}, "columns": ["element", "x", "y", "height_Å"], "atoms": [["Ba", 0.6667, 0.3333, -1.675], ["Ba", 0.1689, 0.3379, -1.672], ["Ba", 0.1689, 0.831, -1.672], ["Ba", 0.6621, 0.831, -1.672], ["Ba", 0.3379, 0.1689, 1.672], ["Ba", 0.831, 0.1689, 1.672], ["Ba", 0.831, 0.6621, 1.672], ["Ba", 0.3333, 0.6667, 1.675], ["Pd", 0.0, 0.5, 0.0], ["Pd", 0.5, 0.0, 0.0], ["Pd", 0.5, 0.5, 0.0], ["Cu", 0.0, 0.0, 0.0]], "relaxed_in": "r²SCAN+rVV10"}, "bulk_crystal": {"cell": {"a": 9.217, "c": 21.769}, "sites": [["Ba", "6c", 0, 0, 0.2458], ["Ba", "18h", 0.1636, 0.8364, 0.0879], ["Pd", "9d", 0.5, 0, 0.5], ["Cu", "3b", 0, 0, 0.5]], "relaxed_in": "r²SCAN+rVV10", "starting_structure": "a calculated one from the Alexandria database"}}, "ground_state": {"method": "r²SCAN+rVV10", "program": "dft", "energy_above_hull_meV_per_atom": 27, "magnetic_order": "ferromagnetic", "kind_of_order_is_decided_in_this_method": false}, "notes_on_the_results": {"notes": ["Those differ slightly, which adds to the error of any difference between the runs, and can by itself fail a check.", "The shortest contact between the crystal's layers is Ba–Ba, which may be partly a chemical bond, unlike those in the van der Waals crystals of our tests.", "The remaining notes are on the crystal's structure and ground state.", "The magnetic order is undecided, since no order with opposed spins was tried."]}, "run_times": {"this_property": ["r²SCAN+rVV10 single point, 10 runs (12 atoms, 324 k-points, spin-polarised): 68 s to 12 min each on 16 vCPUs (AMD EPYC), summing to 44 min.", "r²SCAN+rVV10 single point, 2 runs (12 atoms, 36 k-points, spin-polarised, cell with vacuum): 64 s to 1.7 min each on 16 vCPUs (AMD EPYC).", "r²SCAN+rVV10 relaxation in a fixed cell, 3 runs (12 atoms, 36 k-points, spin-polarised, cell with vacuum, 3 steps): 1.9 to 2.3 min each on 16 vCPUs (AMD EPYC), summing to 6.2 min.", "r²SCAN+rVV10 single point with band energies (12 atoms, 36 k-points, bands at 46 k-points, spin-polarised, cell with vacuum): 1.8 min on 16 vCPUs (AMD EPYC).", "Together these used 15 vCPU-hours."]}}